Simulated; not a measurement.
{"formula": "Na3Cu2SbO6", "space_group": "C2/m", "property": "magnetic ordering temperature, exchange couplings and magnons", "method": {"name": "r²SCAN+U (U = 3 eV on Cu) fit to collinear orders' energies, with a classical Monte Carlo", "program": "The DFT code and UppASD 6.0.2", "known_error": "Our tests had too few crystals with such spins to give its error."}, "notes": ["The couplings are from the energies of collinear orders, with the relaxed crystal held. 20 runs were made, in cells of up to 24 atoms. The k-meshes have 36 to 84 points.", "The magnons are from linear spin-wave theory without anisotropy.", "Without a U, this fit gave KCuF₃ five times its measured temperature, so with spins on Cu its temperatures may be far too high.", "The Curie–Weiss temperature is much rougher than an ordering temperature, and can have the wrong sign where couplings compete.", "A coupling's neighbours are the number of such pairs that an atom of its first site has, on average.", "With the same couplings, quantum spins S would have mean-field and Curie–Weiss temperatures (S + 1)/S times as large as these classical ones.", "With a U the couplings and magnons may still be too strong. Classical spins order too low, which can hide that in the temperature.", "The values leave out spin–orbit coupling.", "The remaining notes are on the crystal's structure and ground state.", "In our tests on ten oxides and oxychlorides of divalent Cu, the gap in r²SCAN with a U missed measured ones by 0.4 eV on average, and was from 1.0 too narrow to 0.4 too wide.", "r²SCAN+U can choose the wrong magnetic order, or give one to a crystal that really has none."], "structure": {"cell": {"a": 5.698, "b": 8.854, "c": 5.815, "beta": 113.56}, "sites": [["Na", "2a", 0, 0, 0], ["Na", "4g", 0, 0.3271, 0], ["Cu", "4h", 0, 0.1665, 0.5], ["Sb", "2d", 0, 0.5, 0.5], ["O", "4i", 0.246, 0, 0.6757], ["O", "8j", 0.202, 0.3363, 0.7224]], "relaxed_in": "r²SCAN+U (U = 3 eV on Cu)", "starting_structure": "a calculated one from the Materials Project"}, "values": {"neel_temperature_K": null, "mean_field_temperature_K": 48, "curie_weiss_temperature_K": -6.0, "model_keeps_the_order": true, "magnon_bandwidth_meV": 35, "fastest_magnon_speed_km_per_s": 12, "slowest_magnon_speed_km_per_s": 0.73, "mean_spins_with_what_they_induce_μB": {"Cu": 1.0}, "chief_couplings": [{"pair": "Cu–Cu", "distance_Å": 2.95, "neighbours": 1, "spins": "parallel", "J_meV": 5.7}, {"pair": "Cu–Cu", "distance_Å": 3.21, "neighbours": 2, "spins": "half opposed", "J_meV": -0.44}, {"pair": "Cu–Cu", "distance_Å": 5.26, "neighbours": 4, "spins": "half opposed", "J_meV": 0.06}, {"pair": "Cu–Cu", "distance_Å": 5.56, "neighbours": 2, "spins": "half opposed", "J_meV": 0.02}, {"pair": "Cu–Cu", "distance_Å": 5.7, "neighbours": 2, "spins": "opposed", "J_meV": -0.06}, {"pair": "Cu–Cu", "distance_Å": 5.91, "neighbours": 1, "spins": "opposed", "J_meV": -6.34}, {"pair": "Cu–Cu", "distance_Å": 6.31, "neighbours": 2, "spins": "opposed", "J_meV": -0.1}, {"pair": "Cu–Cu", "distance_Å": 6.52, "neighbours": 2, "spins": "parallel", "J_meV": -0.02}, {"pair": "Cu–Cu", "distance_Å": 6.95, "neighbours": 4, "spins": "half opposed", "J_meV": 0.01}]}, "ground_state": {"method": "r²SCAN+U", "program": "dft", "energy_above_hull_meV_per_atom": 0, "magnetic_order": "antiferromagnetic"}, "notes_on_the_results": {"notes": ["They are fitted to E = −Σ J e·e over pairs of unit vectors, so a positive J favours parallel spins. There are 11 couplings, out to 7.0 Å, which take in those of longer bonds. Of the couplings, 2 are too small to tell from none, and taken as none. The fit has no separate term for one bond within that reach. The fit misses the energies by 0.01 meV per spin, where those energies span 12 meV per spin.", "All of one atom's couplings add up to: Cu +12.3 meV. In such a sum each counts as positive where it favours this order. In the model, parallel spins lie 6.9 meV per spin above this order, with the structure held.", "In the model this order is stable against every small turn, so no spiral, canting or other order lies lower.", "In a classical Monte Carlo (UppASD) it orders at 9.2 K, against 48 K in mean field. In one direction the order has next to no stiffness, so the Monte Carlo's figure depends much on the shape of the sample that was simulated, and isn't given as a value."]}, "run_times": {"this_property": ["r²SCAN+U single point, 14 runs (24 atoms, spin-polarised): from 8 s (45 k-points) to 24 s (48 k-points) on 16 vCPUs (AMD EPYC), summing to 3.0 min.", "r²SCAN+U single point, 6 runs (spin-polarised): from 16 s (12 atoms, 84 k-points) to 42 s (24 atoms, 36 k-points) on 4 vCPUs (AMD EPYC), summing to 2.5 min.", "UppASD, classical Heisenberg Monte Carlo temperature scan with the model's ground state and spin waves (4 spins and 40 couplings per cell, supercells of some thousands of spins): 21 s on 16 vCPUs (AMD EPYC).", "Together these used 64 vCPU-minutes."]}}